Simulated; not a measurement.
{"material": "amorphous SiO₂/largely crystalline HfO₂ with an oxide layer of 75% Li and 25% V", "family": "dipole layers between amorphous silica and largely crystalline hafnia", "design": {"dopant": "V", "codopant": "Li", "share": 75}, "added_cations_1e14_per_cm2": {"Li": 5.44, "V": 1.81}, "method": "Learned potentials made this structure. NEP89 quenched the two films, and PET-MAD relaxed them, and then, with every mass set to 25 u, melted the middle of the stack at 5000 K, held it at 3200 K for 4.5 ps, cooled it to 1400 K in 9 ps and then to 100 K, and relaxed it. r²SCAN at 500 eV (PAW, Γ point, dipole correction) then relaxed it for up to 12 steps, towards 0.12 eV/Å. Atoms tagged 0 stayed where the potentials put them, and those tagged 2 moved as one body. The undoped stacks' and crystalline oxides' values were calculated beforehand in the DFT code, with the same PAW files. A threshold shift is the vacuum step of a blank, which is the same stack with a layer of HfO₂, less this stack's.", "check_against_measurements": "This method missed its check: for six elements, differences between mean shifts were 0.32 V off, where 0.25 was allowed and predicting no change gives 0.44. That supports a large change's direction, and not its size. The other quantities are unchecked. No measured shift was compared for Li. No measured shift was compared for V.", "limits": "There is no silicon channel, gate metal or fixed charge, and the layer was put at the interface by hand. The potentials have no explicit long-range electrostatics. PET-MAD's energies favour large dipoles more than r²SCAN's do, so it probably exaggerates differences between layers. The slab's free faces can set its gap. The melt's height is fixed by an assumed volume for each oxide, which the added thickness mostly repeats.", "note": "This is one small glass. Its step scatters from glass to glass by 0.6 to 1.2 V, depending on the layer, so only the mean of many is a prediction. A state's shares are as the DFT code divides it among the atoms, and another division would give other shares.", "zero_of_the_shifts": "The blank only adds HfO₂ to HfO₂, which should shift nothing, yet its vacuum step lies 0.26 ± 0.05 V from that of the stack with no layer, for an unknown cause. So the zero of these shifts is unsure by about that much, and those from the blank were mostly more negative than the measured ones.", "threshold_shift_of_all_cells_V": {"mean": -0.813, "standard_error": 0.087, "cells": 126, "mean_from_the_stack_with_no_layer": -0.547}, "r2SCAN": {"vacuum_step_hafnia_less_silica_eV": -1.431, "slab_gap_eV": 2.885, "highest_filled_state_shares": {"O": 0.92, "Si": 0.0, "Hf": 0.06, "V": 0.0, "Li": 0.02}, "lowest_empty_state_shares": {"O": 0.27, "Si": 0.01, "Hf": 0.03, "V": 0.69, "Li": 0.0}, "threshold_shift_V": -0.43, "largest_force_left_eV_per_angstrom": 0.089, "dopants": {"Li": {"effective_coordination_number": 2.94, "oxygen_bond_angstrom": 1.928, "share_of_its_oxygens_on_Si": 0.5, "share_of_its_oxygens_on_Hf": 0.57}, "V": {"effective_coordination_number": 3.76, "oxygen_bond_angstrom": 1.704, "share_of_its_oxygens_on_Si": 0.25, "share_of_its_oxygens_on_Hf": 0.5}}, "Si_O_Si_bridges": 43, "oxygens_on_one_Si": 10, "O_O_bonds": 0}, "structure_from_the_learned_potentials": {"cell_angstrom": [10.5, 10.5, 28.0], "elements": "O O O O Si O Si O O O O O Si O O Si Si Si O Si Si O O O Si O Si O O Si O O O Si O O O O O Si Si O O Si O O O O O Si Si O O O O O O Si Si O Si O O O Si Si O O Si O O Si O Hf Hf O O O O O O O O O O O O Hf O O Hf Hf O O O Hf Hf O O Hf O Hf Hf O Hf Hf Hf Hf O O Hf O Hf O O O O O O O O O O Hf O O O O Hf Hf Hf Hf O O O O Hf O Hf O O Hf O O O V Li O O V Li O O O O Li Li Li Li O", "tags": "0100111100100001010001101111000100100000111011001000101111110001101011012121122222111221122212221112111211211122221211112111212221121222222121111111111111111111", "positions_angstrom": [[7.958, 3.794, 7.633], [6.18, 8.575, 10.037], [5.118, 6.359, 5.333], [9.864, 5.05, 6.082], [2.895, 9.761, 9.525], [0.771, 2.767, 9.7], [2.7, 4.787, 10.942], [5.254, 9.721, 12.22], [9.252, 0.925, 7.784], [0.346, 1.408, 5.651], [4.181, 4.68, 11.627], [6.62, 9.999, 7.647], [1.799, 3.466, 8.595], [5.679, 4.941, 7.421], [5.818, 0.955, 5.474], [1.952, 8.025, 13.917], [1.825, 1.175, 6.329], [5.947, 8.399, 11.636], [1.164, 7.209, 6.54], [4.845, 2.131, 6.024], [5.746, 4.946, 5.789], [6.339, 3.535, 9.666], [6.259, 2.818, 12.368], [1.703, 10.051, 6.334], [1.063, 1.267, 10.259], [4.952, 7.134, 12.013], [8.065, 6.543, 11.802], [6.869, 5.407, 11.788], [5.318, 7.782, 7.662], [0.31, 5.913, 7.114], [3.46, 8.271, 5.988], [0.474, 1.153, 11.766], [8.858, 8.914, 8.813], [5.643, 9.071, 8.596], [2.722, 8.813, 10.818], [2.117, 8.838, 8.413], [7.311, 4.863, 5.324], [4.976, 3.59, 5.272], [1.847, 2.175, 7.617], [2.095, 8.552, 6.814], [9.491, 7.524, 9.377], [2.927, 9.255, 13.572], [8.661, 0.636, 10.559], [9.296, 1.217, 6.154], [1.496, 7.303, 12.547], [3.015, 3.856, 9.601], [4.357, 10.012, 8.914], [9.771, 6.56, 8.139], [8.441, 6.689, 10.25], [6.4, 3.652, 8.105], [5.002, 7.804, 6.062], [8.697, 2.614, 5.578], [0.277, 7.814, 10.303], [8.28, 0.032, 5.605], [8.947, 1.01, 13.446], [9.207, 3.016, 11.771], [2.408, 6.252, 10.337], [9.277, 10.496, 9.125], [4.505, 9.678, 13.694], [8.211, 3.715, 14.114], [6.719, 10.214, 6.009], [3.318, 1.574, 5.751], [5.481, 2.404, 7.534], [0.362, 0.051, 9.441], [9.347, 1.39, 11.911], [8.514, 4.124, 6.136], [2.597, 0.788, 10.063], [6.064, 8.851, 5.385], [5.322, 5.595, 12.333], [7.398, 7.956, 12.276], [1.253, 4.799, 7.846], [1.716, 7.561, 10.977], [6.281, 2.432, 20.904], [9.056, 9.367, 18.537], [7.746, 2.43, 22.297], [9.296, 5.992, 12.665], [10.085, 6.062, 16.83], [1.028, 5.933, 20.907], [1.028, 9.437, 20.904], [1.031, 2.436, 20.914], [9.004, 9.446, 20.706], [3.792, 7.686, 22.663], [2.082, 0.945, 15.61], [7.744, 0.111, 15.951], [3.29, 3.262, 14.756], [6.598, 4.178, 22.726], [3.755, 9.447, 20.707], [8.405, 1.867, 15.263], [5.036, 0.82, 19.073], [3.79, 4.184, 22.674], [5.168, 7.681, 21.197], [7.75, 5.929, 22.296], [6.342, 2.264, 14.958], [1.353, 7.685, 22.716], [9.006, 2.433, 20.714], [5.162, 0.683, 21.196], [6.296, 0.843, 17.307], [10.278, 0.813, 19.044], [5.456, 5.026, 13.858], [10.412, 0.686, 21.199], [5.314, 9.619, 17.121], [5.363, 5.837, 18.316], [1.049, 0.735, 17.348], [6.603, 7.68, 22.722], [0.592, 4.186, 16.8], [3.971, 9.366, 18.543], [7.75, 9.434, 22.293], [3.591, 2.364, 18.637], [10.22, 7.73, 19.117], [2.061, 5.448, 16.901], [2.5, 5.933, 22.293], [6.278, 9.432, 20.907], [2.499, 2.434, 22.301], [9.038, 4.184, 22.67], [0.29, 3.982, 14.824], [1.346, 0.683, 22.725], [4.487, 1.926, 16.825], [4.906, 6.086, 16.544], [9.922, 4.135, 18.705], [7.521, 2.568, 17.161], [9.037, 0.682, 22.671], [9.972, 2.079, 16.711], [4.701, 4.037, 19.0], [8.922, 6.191, 18.477], [6.595, 0.683, 22.722], [0.646, 8.345, 14.832], [3.788, 0.686, 22.67], [1.35, 4.187, 22.728], [10.415, 7.686, 21.194], [8.889, 2.302, 18.572], [1.313, 7.296, 16.544], [10.414, 4.182, 21.202], [5.005, 7.688, 19.114], [9.005, 5.935, 20.71], [9.042, 7.687, 22.663], [3.758, 5.93, 20.71], [2.499, 9.437, 22.291], [3.755, 2.438, 20.715], [5.162, 4.179, 21.201], [2.669, 6.992, 14.95], [6.279, 5.928, 20.911], [10.255, 4.294, 12.963], [7.742, 0.502, 18.701], [2.578, 0.466, 18.573], [2.586, 8.423, 17.5], [6.501, 3.515, 13.821], [6.593, 8.76, 15.984], [1.83, 2.787, 17.739], [7.23, 5.27, 18.321], [3.56, 1.757, 15.274], [4.966, 2.933, 10.643], [1.5, 4.37, 11.938], [10.392, 9.592, 17.025], [5.324, 8.721, 14.63], [4.376, 0.775, 14.096], [4.338, 7.63, 15.734], [9.665, 9.411, 15.228], [3.597, 5.249, 15.487], [7.516, 3.604, 10.986], [7.959, 7.918, 17.83]]}, "structure_after_r2SCAN": {"cell_angstrom": [10.5, 10.5, 28.0], "elements": "O O O O Si O Si O O O O O Si O O Si Si Si O Si Si O O O Si O Si O O Si O O O Si O O O O O Si Si O O Si O O O O O Si Si O O O O O O Si Si O Si O O O Si Si O O Si O O Si O Hf Hf O O O O O O O O O O O O Hf O O Hf Hf O O O Hf Hf O O Hf O Hf Hf O Hf Hf Hf Hf O O Hf O Hf O O O O O O O O O O Hf O O O O Hf Hf Hf Hf O O O O Hf O Hf O O Hf O O O V Li O O V Li O O O O Li Li Li Li O", "tags": "0100111100100001010001101111000100100000111011001000101111110001101011012121122222111221122212221112111211211122221211112111212221121222222121111111111111111111", "positions_angstrom": [[7.958, 3.794, 7.633], [6.191, 8.572, 10.026], [5.118, 6.359, 5.333], [9.864, 5.05, 6.082], [2.895, 9.765, 9.524], [0.763, 2.765, 9.69], [2.694, 4.798, 10.922], [5.22, 9.749, 12.162], [9.252, 0.925, 7.784], [0.346, 1.408, 5.651], [4.17, 4.699, 11.612], [6.62, 9.999, 7.647], [1.799, 3.466, 8.595], [5.679, 4.941, 7.421], [5.818, 0.955, 5.474], [1.946, 8.031, 13.891], [1.825, 1.175, 6.329], [5.932, 8.416, 11.622], [1.164, 7.209, 6.54], [4.845, 2.131, 6.024], [5.746, 4.946, 5.789], [6.332, 3.55, 9.665], [6.26, 2.863, 12.332], [1.703, 10.051, 6.334], [1.06, 1.265, 10.25], [4.935, 7.154, 11.995], [8.051, 6.564, 11.798], [6.857, 5.43, 11.787], [5.318, 7.782, 7.662], [0.31, 5.913, 7.114], [3.46, 8.271, 5.988], [0.475, 1.144, 11.759], [8.858, 8.914, 8.813], [5.643, 9.071, 8.596], [2.713, 8.818, 10.814], [2.117, 8.838, 8.413], [7.311, 4.863, 5.324], [4.976, 3.59, 5.272], [1.847, 2.175, 7.617], [2.095, 8.552, 6.814], [9.485, 7.524, 9.375], [2.89, 9.282, 13.53], [8.665, 0.642, 10.55], [9.296, 1.217, 6.154], [1.512, 7.28, 12.531], [3.015, 3.853, 9.594], [4.357, 10.012, 8.914], [9.771, 6.56, 8.139], [8.432, 6.69, 10.247], [6.4, 3.652, 8.105], [5.002, 7.804, 6.062], [8.697, 2.614, 5.578], [0.268, 7.814, 10.305], [8.28, 0.032, 5.605], [8.941, 1.008, 13.432], [9.216, 3.019, 11.76], [2.405, 6.258, 10.302], [9.278, 10.494, 9.122], [4.465, 9.71, 13.632], [8.211, 3.731, 14.095], [6.719, 10.214, 6.009], [3.318, 1.574, 5.751], [5.481, 2.404, 7.534], [0.363, 0.049, 9.43], [9.352, 1.392, 11.902], [8.514, 4.124, 6.136], [2.594, 0.792, 10.059], [6.064, 8.851, 5.385], [5.307, 5.617, 12.316], [7.382, 7.977, 12.27], [1.253, 4.799, 7.846], [1.714, 7.56, 10.96], [6.241, 2.445, 20.852], [9.04, 9.382, 18.48], [7.706, 2.443, 22.244], [9.281, 6.013, 12.664], [10.063, 6.069, 16.786], [0.988, 5.946, 20.855], [0.988, 9.45, 20.852], [0.991, 2.448, 20.861], [8.964, 9.458, 20.654], [3.752, 7.699, 22.611], [2.05, 0.976, 15.56], [7.698, 0.13, 15.899], [3.248, 3.286, 14.687], [6.558, 4.191, 22.674], [3.715, 9.46, 20.655], [8.371, 1.886, 15.232], [5.015, 0.838, 19.021], [3.75, 4.197, 22.621], [5.128, 7.694, 21.145], [7.71, 5.942, 22.243], [6.314, 2.291, 14.902], [1.313, 7.698, 22.664], [8.966, 2.446, 20.662], [5.122, 0.696, 21.144], [6.255, 0.855, 17.276], [10.254, 0.829, 18.995], [5.434, 5.048, 13.841], [10.372, 0.698, 21.146], [5.275, 9.636, 17.052], [5.338, 5.845, 18.277], [1.026, 0.761, 17.302], [6.563, 7.693, 22.67], [0.564, 4.209, 16.769], [3.946, 9.372, 18.488], [7.71, 9.447, 22.24], [3.56, 2.381, 18.589], [10.201, 7.749, 19.06], [2.039, 5.461, 16.854], [2.46, 5.946, 22.24], [6.238, 9.445, 20.855], [2.459, 2.447, 22.249], [8.998, 4.197, 22.618], [0.296, 4.002, 14.79], [1.306, 0.695, 22.673], [4.449, 1.952, 16.764], [4.885, 6.072, 16.508], [9.889, 4.154, 18.673], [7.475, 2.576, 17.123], [8.997, 0.695, 22.619], [9.936, 2.109, 16.672], [4.684, 4.04, 18.954], [8.894, 6.208, 18.429], [6.555, 0.696, 22.67], [0.629, 8.341, 14.79], [3.748, 0.698, 22.617], [1.31, 4.199, 22.676], [10.375, 7.698, 21.142], [8.854, 2.318, 18.526], [1.284, 7.308, 16.513], [10.374, 4.195, 21.15], [4.982, 7.706, 19.062], [8.965, 5.948, 20.658], [9.002, 7.699, 22.611], [3.718, 5.943, 20.658], [2.459, 9.45, 22.239], [3.715, 2.45, 20.663], [5.122, 4.192, 21.149], [2.676, 7.022, 14.934], [6.239, 5.941, 20.859], [10.243, 4.312, 12.946], [7.722, 0.513, 18.648], [2.563, 0.485, 18.504], [2.543, 8.428, 17.488], [6.496, 3.553, 13.789], [6.595, 8.873, 15.867], [1.798, 2.812, 17.711], [7.211, 5.282, 18.26], [3.524, 1.789, 15.216], [4.979, 2.956, 10.672], [1.49, 4.378, 11.908], [10.372, 9.622, 16.961], [5.301, 8.75, 14.552], [4.346, 0.806, 14.039], [4.365, 7.626, 15.673], [9.655, 9.429, 15.158], [3.552, 5.259, 15.451], [7.538, 3.634, 10.954], [7.945, 7.943, 17.775]]}, "run_times": ["melt and quench of 2 cells with the learned potential PET-MAD, 64 runs (160 atoms): 2,052 to 5,844 s each on 4 vCPUs (AMD EPYC, Intel Xeon).", "r²SCAN relaxation, 127 runs (160 atoms): 99 to 671 s each on 16 vCPUs (AMD EPYC, Intel Xeon).", "HSE06 single point, 4 runs (160 atoms): 463 to 882 s each on 16 vCPUs (AMD EPYC, Intel Xeon)."]}